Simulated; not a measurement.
{"material": "amorphous Ta₉₁Ti₉ oxide", "nominal_atomic_percent": {"O": 71.06, "Ta": 26.34, "Ti": 2.6}, "how_its_cells_were_made": "The learned potential PET-MAD-S 1.6 cooled 6 melts of about 99 atoms (starting temperature 3700 to 4500 K) at 81 to 99 K/ps, with its pressure corrected to DFT's, to 45% of their starting temperature, and then to 300 K in a few ps. VASP, in r²SCAN+rVV10 without spin, then relaxed each glass's atoms and volume at 0 K. Springs kept the hot anions from pairing. So fast a quench leaves more disorder than a real glass has, and the composition may really crystallise or unmix.", "cell": "Number 1 of 6. One cell's values scatter about the glass's.", "atoms_in_the_cell": {"O": 71, "Ta": 26, "Ti": 3}, "structure": {"method": "A learned potential's quench, last relaxed in r²SCAN+rVV10 by our DFT code.", "cubic_cell_side_angstrom": 11.082, "positions_angstrom": {"O": [[3.01, 4.33, 1.89], [5.17, 7.08, 1.25], [10.3, 3.63, 1.31], [5.1, 9.47, 6.46], [9.66, 8.75, 3.09], [5.76, 7.29, 3.99], [7.97, 4.6, 10.93], [0.81, 7.19, 4.58], [3.87, 9.17, 3.37], [0.24, 10.72, 7.8], [4.11, 1.69, 1.28], [7.87, 6.77, 7.99], [7.99, 4.24, 5.08], [10.15, 3.15, 3.81], [7.22, 1.64, 6.03], [2.78, 4.18, 9.94], [1.73, 2.5, 0.5], [3.9, 3.31, 7.62], [5.24, 4.32, 0.52], [9.2, 4.57, 8.35], [1.91, 1.73, 8.87], [6.06, 0.06, 9.73], [5.22, 0.97, 7.33], [1.28, 2.98, 6.59], [8.25, 7.36, 5.14], [3.11, 7.87, 5.6], [2.52, 6.89, 10.57], [8.99, 0.44, 4.24], [2.81, 10.38, 7.77], [0.2, 0.35, 10.5], [3.2, 6.5, 3.52], [9.74, 8.42, 8.36], [7.94, 7.18, 0.84], [7.04, 9.29, 2.38], [6.2, 4.22, 8.12], [6.2, 10.97, 4.21], [0.52, 0.71, 4.66], [8.13, 9.74, 10.76], [1.79, 7.88, 7.64], [4.47, 6.74, 7.33], [8.88, 0.13, 8.73], [1.28, 5.25, 7.8], [1.47, 9.07, 10.11], [4.25, 8.54, 9.22], [0.44, 6.08, 1.55], [10.22, 9.35, 5.67], [10.01, 2.22, 6.08], [2.82, 5.3, 5.71], [4.8, 4.67, 4.34], [9.4, 5.94, 3.51], [10.51, 6.55, 6.49], [0.09, 0.98, 2.09], [4.68, 9.63, 0.87], [7.8, 10.09, 6.64], [2.23, 8.27, 1.48], [3.16, 10.77, 10.43], [8.89, 1.75, 11.05], [7.35, 2.24, 9.1], [6.0, 6.33, 9.92], [0.99, 9.55, 3.43], [9.05, 10.76, 1.91], [10.54, 8.55, 0.63], [6.95, 5.39, 2.54], [2.5, 2.64, 4.22], [6.56, 0.58, 1.11], [4.6, 2.14, 10.0], [1.0, 4.58, 3.96], [10.65, 3.04, 9.83], [6.26, 5.93, 5.96], [7.54, 2.19, 3.18], [10.7, 6.44, 9.85]], "Ta": [[1.48, 6.55, 6.42], [5.35, 8.46, 2.47], [0.62, 2.55, 4.93], [10.02, 7.81, 4.66], [6.13, 6.02, 8.09], [9.61, 9.99, 7.48], [3.6, 8.78, 7.43], [2.2, 3.51, 8.21], [8.74, 3.33, 9.8], [7.41, 5.83, 4.32], [10.65, 4.78, 2.69], [9.7, 6.38, 8.22], [11.07, 1.99, 0.37], [4.86, 0.42, 0.08], [0.75, 7.24, 0.07], [8.75, 8.82, 1.15], [6.27, 10.97, 6.12], [8.53, 2.39, 4.96], [3.57, 3.33, 0.36], [1.5, 11.0, 9.18], [10.64, 10.79, 3.32], [6.53, 5.69, 0.64], [3.01, 4.38, 3.74], [3.24, 8.71, 10.82], [4.47, 6.4, 5.26], [7.45, 0.39, 2.8]], "Ti": [[2.29, 8.21, 3.34], [5.47, 2.42, 8.36], [7.84, 0.4, 10.17]]}}, "density": {"method": "The volume that VASP's r²SCAN+rVV10 gave after the learned potential's quench.", "known_error": "It was 4% from the measured density (root mean square) in 45 oxide glasses and dense films.", "g_per_cm3": 7.3}, "thermal_conductivity": {"method": "Calculated by the harmonic theory of Allen and Feldman, in r²SCAN+rVV10 without spin, by our plane-wave PAW DFT code. That relaxed the cell's atoms again at its volume, to 0.003 eV/Å, and found its force constants by perturbation theory, at 500 eV and Γ. They were interpolated to 4×4×4 wavevectors, with the long-ranged forces of the Born charges. A mode's diffusivity sums its couplings to the others by the heat flux, and we gave that sum's delta function a Gaussian's standard deviation of 1.1 meV, which is four spacings of the lower half of the modes. The modes have Bose–Einstein statistics, and the structure is frozen at every temperature. Anharmonicity, the long free paths of sound waves, any electrons' heat and a film's interfaces are left out.", "known_error": "It usually reads low, and it failed its check on films. For about 55 bulk oxide glasses at room temperature, it gave a median 0.8 of the measured value, and 0.65 to 1.1 for eight in ten. About a quarter of those were measured as diffusivities, which we multiplied by our own heat capacities. For 19 oxide and nitride films the median was 0.8 too, but that range was 0.5 to 1.6, and it predicted the changes between one laboratory's films no better than assuming none. In–Zn and In–Ga–Zn oxides read 0.45 to 0.75, and no oxide of Hf or Zr could be checked. Other temperatures are nearly unchecked, and the cold values can be much lower still, as Si₃N₄'s was at 100 K.", "at_300_k_w_per_m_k": 0.679, "along_x_y_and_z_at_300_k_w_per_m_k": [0.699, 0.687, 0.652], "by_temperature_w_per_m_k": {"100 K": 0.355, "150 K": 0.479, "200 K": 0.568, "250 K": 0.632, "300 K": 0.679, "400 K": 0.741, "500 K": 0.778, "600 K": 0.801}}, "dielectric_response": {"method": "Perturbation theory in r²SCAN+rVV10 by our DFT code, on a shifted 2×2×2 mesh, with the ions' part from the harmonic modes at Γ. One soft mode can dominate that part in a cell.", "known_error": "These weren't themselves checked against measurements. In 356 oxide cells both constants were a median 2% above those of a method in VASP, whose static constant erred by about 25% against measured oxides. That one was 1.6 to 1.8 times too high for five of nine films with much La or Zr, and only 0.4 to 0.6 of the four highest measured constants, those of Nb₂O₅, SrTa₂O₆, LaLuO₃ and a bismuth borate.", "electronic_dielectric_constant": 4.46, "static_dielectric_constant": 20.3, "mean_born_charges_e": {"O": -2.56, "Ta": 6.35, "Ti": 5.47}}, "run_times": ["r²SCAN+rVV10 relaxation, perturbation theory with a field and Allen–Feldman sums in our DFT code (100 atoms): 708 s on 16 vCPUs (AMD EPYC)."]}